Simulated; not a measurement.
{"step": "RuCl(CO)2* → Ru(CO)2* + Cl*", "face": "RuAl(110)", "about": "Part of a network of reactions for the thermal atomic layer deposition of RuAl on itself. The slab was cut from the crystal at rev-vdW-DF2's lattice (a = 2.993 Å), and is 6.3 Å thick, with its lowest 50% of atoms held and Al and Ru outermost. In rev-vdW-DF2 its surface energy is 42% above that of the lowest face that was tried, (100), at chemical potentials midway between those of the film's equilibria with its two neighbouring solids. In rev-vdW-DF2's tests of this slab with Cl, CO and an adatom, a finer k-mesh than the energies' moved an energy of adsorption by up to 0.007 eV (0.4%), a wider cell (where the site was the same) by 0.01 eV (0.6%), and more held layers by 0.05 eV (2.7%), where the percentages are of those energies' mean size. The clean slab has no moment in rev-vdW-DF2, but r²SCAN+rVV10 has a magnetic state that is 1 meV an atom lower, which isn't used.", "method": "Plane-wave PAW DFT in our DFT code. rev-vdW-DF2 made the structures and vibrations, from starts that learned potentials proposed, and r²SCAN+rVV10, optB88-vdW and RPBE are single points on those structures. optB88-vdW is close kin to rev-vdW-DF2, so their agreement shows little, and RPBE has no dispersion, so it binds large fragments too weakly. A star marks what is adsorbed. Each fragment is alone in its cell on a clean face, where a film that grows is crowded and rough. Energies are electronic, with no zero-point energy unless they say so. The slab is Al32Ru32, with its lowest 32 atoms held, in a cell of 1.01 nm² by 22.5 Å, with a dipole correction. Its k-mesh is 2×2 shifted for structures and 3×3 for energies, which are extrapolated from a Gaussian smearing of 0.2 eV. Each energy had a search for lower electronic states. rev-vdW-DF2's also tested for a magnet, and the other methods have spin only where it found one. Wavenumbers are with the slab held still, so by the reduced mass the stretch of a bond to one of its atoms is too low, by up to about half where that atom is much the lighter. Reactants and products are each at their lowest found, and apart, from runs that aren't among those timed here. Atoms count as bonded within 1.22 times the sum of their covalent radii plus 0.1 Å, and hollows of different stacking aren't told apart.", "search": "The learned potential PET-MAD began 18 scans and 40 guesses with the bonds half made, and refined the lowest, which it also tried at 24 other places. Another learned potential climbed from 32 copies of the lowest tops. DFT tried 4 of the lowest paths, and a lower one may exist. Moves between sites and conformers are taken to be faster than the step. One calculator jumped between all these structures, which is the likely cause of any warning on its trajectory's energy.", "known_errors": ["Against 15 barriers of small molecules on Ru, Rh, Ir and NiAl, derived from measurements (three are those of functionals that match molecular beams, one of them RPBE), the mean absolute error was 0.41 eV (46% of the mean size) in rev-vdW-DF2, 0.50 (55%) in r²SCAN+rVV10, 0.35 (39%) in optB88-vdW and 0.16 (18%) in RPBE. On average rev-vdW-DF2 put the 7 from the gas 0.56 eV (77%) too low, the 5 splittings on the surface 0.29 eV (31%) too low and the 3 recombinations 0.28 eV (22%) too high. In rev-vdW-DF2, 29 differences between them of over 0.2 eV (0.87 on average) were 58% off, and 86% had the right sign. So rev-vdW-DF2 missed our pass mark (0.2 eV and 25%, with differences under 50% off and 85% right in sign). RPBE met it. Trends between faces are barely tested. No measured case had a halogen, a precursor or a large ligand, or was on Mo or a silicide.", "In all 26 whole reactions that were checked against tabulated enthalpies (of metal halides, carbonyls and RuO₄), all four methods put the way from the gaseous precursor to the film too far uphill, by a mean 1.6 to 1.9 eV a molecule (47% to 57% of the mean size). Their spread doesn't show this error, and how it's shared among the steps is unknown.", "A random 162 steps were searched again on PET-MAD alone, about three times as hard and from another seed. In rev-vdW-DF2 its top was over 0.1 eV lower (about 14% of a typical barrier) in 24, and that much higher in 11. Only 10 of the lower ones were converged saddles that lead to the products, and those were at most 0.5 eV lower.", "As a test of the program alone, VASP made r²SCAN+rVV10 single points on the same structures for 1099 steps of smaller fragments without spin. Its barriers differed from our DFT code's by a mean 0.004 eV (0.6% of their mean size), and by at most 0.03."], "outcome": "The top is a saddle that was converged on DFT's forces, with a negative curvature along its mode. DFT relaxations from its two sides gave the structures before and after it. Those could stop at 0.05 eV/Å, so either may be a shelf and no true minimum.", "top_above_the_reactants_eV": {"rev-vdW-DF2": 0.39, "r²SCAN+rVV10": 0.44, "optB88-vdW": 0.37, "RPBE": 0.48, "range": "0.11 eV, 26% of their mean size (0.07 eV without RPBE)"}, "reaction_energy_eV": {"rev-vdW-DF2": -0.02, "r²SCAN+rVV10": -0.02, "optB88-vdW": -0.01, "RPBE": 0.08, "range": "0.10 eV, of values near zero (0.01 eV without RPBE)", "signs": "too near zero to tell"}, "rates": {"about": "By transition-state theory, at kT/h over the highest in free energy of the top and the two sides, with no tunnelling, diffusion or count of equivalent paths. Where two fragments meet, a constant is per site, and is to be multiplied by both coverages. The adsorbate's atoms vibrate harmonically on a rigid slab, with imaginary modes and those under 50 cm⁻¹ raised to that, which understates the entropy of what is loosely bound.", "°C": [200, 300, 400], "forward": {"rev-vdW-DF2_zero_point_change_to_the_top_eV": 0.0, "rev-vdW-DF2_prefactor_over_the_top_at_300_°C_per_s": "2.0e+12", "log10_rate_constant_per_s": {"rev-vdW-DF2": [8.2, 8.9, 9.4], "r²SCAN+rVV10": [7.6, 8.5, 9.0], "optB88-vdW": [8.4, 9.1, 9.6], "RPBE": [7.3, 8.1, 8.8], "range": [1.1, 1.0, 0.8], "range_without_RPBE": [0.8, 0.6, 0.6]}}, "backward": {"rev-vdW-DF2_zero_point_change_to_the_top_eV": -0.01, "rev-vdW-DF2_prefactor_over_the_top_at_300_°C_per_s": "5.0e+12", "log10_rate_constant_per_s": {"rev-vdW-DF2": [8.5, 9.2, 9.8], "r²SCAN+rVV10": [7.9, 8.7, 9.3], "optB88-vdW": [8.8, 9.5, 10.0], "RPBE": [8.6, 9.3, 9.8], "range": [0.9, 0.8, 0.7], "range_without_RPBE": [0.9, 0.8, 0.7]}}}, "in_rev-vdW-DF2": {"apart": {"RuCl(CO)2*": "Ru to 2 Al and 2 Ru; C to 1 Al and 2 Ru (×2); O to 1 Ru (×2); Cl to 1 Ru", "Ru(CO)2*": "Ru to 2 Al and 2 Ru; C to 1 Al and 2 Ru (×2); O to 1 Ru", "Cl*": "Cl to 1 Al and 2 Ru"}, "along_the_path": {"before": {"eV_against_the_top_on_the_structures_mesh": -0.21, "parting_Ru1–Cl6_Å": 2.63, "bonded": "Ru to 2 Al and 2 Ru; C to 1 Al and 2 Ru (×2); O to 1 Ru; Cl to 2 Ru"}, "top": {"eV_against_the_top_on_the_structures_mesh": 0.0, "parting_Ru1–Cl6_Å": 3.33, "bonded": "Ru to 2 Al and 2 Ru; C to 1 Al and 2 Ru (×2); O to 1 Ru; Cl to 1 Ru"}, "after": {"eV_against_the_top_on_the_structures_mesh": -0.41, "parting_Ru1–Cl6_Å": 4.79, "bonded": "Ru to 2 Al and 2 Ru; C to 1 Al and 2 Ru (×2); O to 1 Ru; Cl to 1 Al and 2 Ru"}}, "at_the_top": {"bonds_to_the_slab_Å": {"Ru1–Al(s)": [2.45, 2.47], "Ru1–Ru(s)": [2.75, 2.77], "C2–Ru(s)": [2.05, 2.38], "C2–Al(s)": [2.3], "O3–Ru(s)": [2.22], "C4–Ru(s)": [1.97, 2.05], "C4–Al(s)": [2.44], "Cl6–Ru(s)": [2.38]}, "own_bonds_Å": {"Ru1–C2": 1.95, "C2–O3": 1.25, "Ru1–C4": 2.42, "Ru1–O5": 2.15, "C4–O5": 1.25}, "bader_charge_e": -2.25, "bader_charges_e": {"Ru1": -0.2, "C2": 0.27, "O3": -1.06, "C4": 0.34, "O5": -1.07, "Cl6": -0.52}, "work_function_eV": {"clean": 4.91, "with_it": 5.46}, "d_band_centre_of_the_bonded_atoms_when_clean_eV": -0.83, "largest_move_of_a_slab_atom_Å": 0.18, "wavenumbers_cm-1": "52i 60 115 122 164 181 191 247 256 271 351 372 388 411 431 542 1429 1446", "structure_Å": "Ru1 0.00 0.00 1.82; C2 0.48 -1.87 1.56; O3 0.31 -2.96 2.15; C4 -0.60 2.31 1.41; O5 -0.55 1.93 2.59; Cl6 -2.86 -1.66 2.27; Al(s) 1.04 1.22 -0.03; Al(s) -0.99 -1.22 -0.08; Ru(s) -1.69 1.23 0.04; Ru(s) 1.72 -1.26 0.06; Ru(s) 0.02 -3.66 0.06; Ru(s) 0.00 3.65 0.09; Ru(s) -3.52 -1.24 0.03"}}, "run_times": ["a search for a fragment's poses with the learned potential PET-MAD (70 atoms): 797 s on 16 vCPUs (Intel Xeon).", "a search for a step's saddles with the learned potential PET-MAD (70 atoms): 706 s on 16 vCPUs (AMD EPYC).", "rev-vdW-DF2 search for a saddle and its ends in our DFT code, with the learned potential PET-MAD choosing the steps, 2 runs (70 atoms): 244 to 421 s each on 16 vCPUs (AMD EPYC).", "rev-vdW-DF2 relaxation of a slab in our DFT code (64 atoms): 22 s on 16 vCPUs (AMD EPYC).", "rev-vdW-DF2 single point on a slab in our DFT code, with a search for lower electronic states, 3 runs (64 to 70 atoms): 40 to 566 s each on 16 vCPUs (AMD EPYC, Intel Xeon).", "r²SCAN+rVV10 single point on a slab in our DFT code, with a search for lower electronic states, 2 runs (64 to 70 atoms): 60 to 139 s each on 16 vCPUs (AMD EPYC, Intel Xeon).", "optB88-vdW single point on a slab in our DFT code, with a search for lower electronic states, 2 runs (64 to 70 atoms): 61 to 104 s each on 16 vCPUs (Intel Xeon).", "RPBE single point on a slab in our DFT code, with a search for lower electronic states, 2 runs (64 to 70 atoms): 21 to 22 s each on 16 vCPUs (AMD EPYC, Intel Xeon).", "searches for saddles and their ends with a learned potential, and not DFT (70 atoms): 17 s on one shared H100.", "rev-vdW-DF2 force constants of an adsorbate by finite differences in our DFT code (70 atoms): 287 s on 16 vCPUs (AMD EPYC)."]}